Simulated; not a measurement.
{"molecule": "BMe2(NHtBu)", "what": "How (tert-butylamino)dimethylborane ionises, takes up an electron and breaks into ions, in the gas", "formula": "C6H16BN", "ligands": {"Me": "methyl", "NHtBu": "tert-butylamido"}, "about": "Each species is calculated as one molecule in vacuum, in its lowest form found. Molecules are chosen to fill series, and some have never been made.", "series": ["The ions of MMe2(NHtBu), in the gas", "The ions of B(NHtBu)X2, in the gas", "The ions of BMe2X, in the gas", "Ions by the loss of Me from MMe2(NHtBu), in the gas", "Ions by the loss of X from B(NHtBu)X2, in the gas", "Ions by the loss of Me from BMe2X, in the gas", "Ions by the loss of NHtBu from MMe2(NHtBu), in the gas", "Ions by the loss of NHtBu from B(NHtBu)X2, in the gas", "Ions by the loss of X from BMe2X, in the gas"], "method": {"program": "PySCF 2.15.1, with density fitting. Our own code converges most of its orbitals, by direct minimisation, moves the atoms, and does some of its sums in a faster order.", "structures": "Relaxed in ωB97X-D3(BJ) and def2-TZVP (def2-SVP on C and H past 12 atoms), with core potentials beyond Kr, and with diffuse s and p functions for an anion. Differences of its forces gave the harmonic vibrations. Hirshfeld's charges and spins rest on spherical, spin-restricted Hartree–Fock atoms in their ground configurations, with fractional fillings.", "search": "A neutral's shapes, conformers and spins were searched with the learned potential OrbMol-v2, and then with DFT. Each ion was relaxed in its likely spins, first in def2-SVP, from the neutral's structure, from forms that the potential proposed and, with up to 8 atoms, from stretched and bent ones. It's the lowest form that any start reached, even if its bonds changed. Other isomers weren't searched for, and may lie lower.", "energies": "Differences of single points on those structures, with all electrons and scalar relativity (X2C), in x2c-TZVPPall with diffuse s, p and d functions (on H, x2c-TZVPall with a diffuse s). Each electronic state is the lowest found in ωB97X-D3(BJ), and the other methods start from it. Open shells are unrestricted, and so is a singlet where that was found to lower it. The main method is ωB97M-V, whose VV10 term is added after convergence, and B2GP-PLYP is a double hybrid. Each species has the spin that is lowest in ωB97M-V, unless all three other functionals put another lower. PBE0, and r²SCAN more so, tend to spread a hole or an extra electron too widely, which makes such ions too stable. An anion counts only if it holds its electron, in ωB97M-V and at its own structure, since the energy of one that doesn't depends on the basis.", "CCSD(T)": "On BHandHLYP's determinant of the same state, in x2c-QZVPPall with diffuse s to f functions (on H, x2c-TZVPPall with diffuse s and p). The empty orbitals are cut to the natural ones with fillings over about 10⁻⁴, and MP2 adds the rest. The valence is correlated, with the outer core of groups 1 to 12 and the filled d shell of groups 13 and 14. It isn't extrapolated to a complete basis.", "shared_terms": "Every method's value includes the same spin–orbit shift, from two-component X2C with Boettger's screening, in a split-valence basis, with 30% exact and 70% non-collinear Slater exchange, whose spin part is scaled where a transition metal's spin would otherwise change. In tests that scaling itself lowered a state by up to 0.14 eV (2% of an ionisation energy), and which states had it isn't recorded. The shift can also miss much of a degenerate level's lowering, which matters most in small radicals of heavy metals. Adiabatic values and thresholds are for 0 K, with the same unscaled zero-point energies. Vertical ones have none. An affinity is positive where the anion lies below the neutral.", "neutrals_whose_search_was_refined_in_PBE0-D3(BJ)_in_dft": ["BMe2(NHtBu)", "CH3", "BMe2", "NHtBu"]}, "checks_against_measurements": ["On 58 measured vertical ionisation energies of main-group molecules (all closed-shell, and mostly halides, hydrides and organics), ωB97M-V is off by a mean of 0.14 eV (1.3%), which passes the limit of 3% that was set beforehand, as do its trends. Its mean signed error is -0.7%, and its largest is 0.64 eV. Its differences between related molecules are 8% off, and 123 of the 123 that are clearly not zero have the right sign. The other methods' mean errors are PBE0-D3(BJ) 2.6% on 58, r²SCAN-D4 3.9% on 58, B2GP-PLYP-D3(BJ) 1.5% on 58, CCSD(T) 0.8% on 57.", "On 34 measured adiabatic ionisation energies of main-group molecules (mostly small hydrides, halides and alkyls, and none of Ga, In, Sn or Zn), ωB97M-V is off by a mean of 0.16 eV (1.6%), which passes the limit of 3% that was set beforehand, as do its trends. It had no case like this one, so this counts as unchecked.", "On 16 measured thresholds of dissociative ionisation (of halomethanes, three hydrides and three carbonyls), ωB97M-V is off by a mean of 0.25 eV (2.1%), which passes the limit of 3% that was set beforehand, as do its trends. It had no case like this one, so this counts as unchecked.", "Vertical affinities and the other thresholds have no check of their own."], "check_of_the_search": "120 of these molecules, of up to 25 atoms, were drawn at random and calculated again from other starts, with twice the search. Of 63 main-group ones, 59 kept their ionisation energies and adiabatic affinity within 0.05 eV (about 0.5% of an ionisation energy), and in 1 a value changed by over 0.2 eV or only one search found the ion. Of 57 with a transition metal, 54 kept their ionisation energies and adiabatic affinity within 0.05 eV (about 0.5% of an ionisation energy), and in none a value changed by over 0.2 eV or only one search found the ion.", "check_in_a_second_code": "Psi4 1.11 repeated ωB97M-V's single points for 56 small molecules drawn at random, from its own first guess and with no search for the electronic state. Of 99 adiabatic ionisation energies and affinities, 88 agree within 0.02 eV (about 0.2% of an ionisation energy, or 1% of an affinity), and 9 differ by over 0.1 eV. In 8 of those Psi4's total energies are the higher, as they would be if it stopped in a higher state. The median difference is 0.3 meV. ", "ionisation": {"vertical_ionisation_energy": {"eV": {"ωB97M-V": 9.28, "PBE0-D3(BJ)": 9.08, "r²SCAN-D4": 8.97, "B2GP-PLYP-D3(BJ)": 9.3, "CCSD(T)": 9.41}, "agreement": "They agree on its sign, and span 0.44 eV (5% of ωB97M-V's).", "of_which_eV": {"spin–orbit": 0.0}}, "adiabatic_ionisation_energy": {"eV": {"ωB97M-V": 8.59, "PBE0-D3(BJ)": 8.39, "r²SCAN-D4": 8.26, "B2GP-PLYP-D3(BJ)": 8.58, "CCSD(T)": 8.71}, "agreement": "They agree on its sign, and span 0.45 eV (5% of ωB97M-V's).", "of_which_eV": {"zero-point": -0.1, "spin–orbit": 0.0}}, "the_ion's_relaxation_from_the_neutral's_structure_in_ωB97M-V_eV": -0.59, "the_orbital_that_is_emptied_in_ωB97M-V": {"percent_on": {"N 2p": 66, "C 2p": 16, "B 2p": 10, "H 1s": 6}, "rms_radius_Å": 1.6, "without_that_electron_it_is_a": "doublet"}}, "attachment": {"notes": ["At the neutral's structure, BMe2(NHtBu)⁻ isn't bound in these calculations, so no vertical affinity is given.", "No form of BMe2(NHtBu)⁻ was found that holds its electron and lies less than 1 eV above BMe2(NHtBu), in ωB97X-D3(BJ) and without zero-point energy."]}, "breaking": {"a_threshold_is": "The least energy that an electron has to bring, for two parts at rest in their lowest forms. An ion can appear later than that, since no barrier or rate of breaking is calculated, and attachment happens only at the molecule's resonances, which aren't calculated either. A negative threshold means that the step gives out energy. To break a bond into neutrals or an ion pair, an electron usually has to excite the molecule first, which can take several eV more than the energy given. Only the breaks that are listed were calculated, and another, such as one within a ligand or the loss of H2 or HX, may need less.", "breaks": [{"parts": [{"species": "BMe(NHtBu)", "name": "(tert-butylamido)(methyl)boron", "spins": {"BMe(NHtBu)": "doublet", "BMe(NHtBu)⁺": "singlet", "BMe(NHtBu)⁻": "singlet"}, "in_ωB97M-V_eV": {"adiabatic ionisation energy": 5.4, "adiabatic electron affinity": 0.09}}, {"species": "CH3", "name": "methyl radical", "spins": {"CH3": "doublet", "CH3⁺": "singlet", "CH3⁻": "singlet"}, "in_ωB97M-V_eV": {"adiabatic ionisation energy": 9.74, "adiabatic electron affinity": 0.05}}], "thresholds": [{"bond dissociation energy at 0 K": "BMe2(NHtBu) → BMe(NHtBu) + CH3", "eV": {"ωB97M-V": 4.39, "PBE0-D3(BJ)": 4.15, "r²SCAN-D4": 3.91, "B2GP-PLYP-D3(BJ)": 4.2, "CCSD(T)": 4.29}, "agreement": "They agree on its sign, and span 0.48 eV (11% of ωB97M-V's).", "of_which_eV": {"zero-point": -0.27, "spin–orbit": 0.0}}, {"dissociative ionisation": "e⁻ + BMe2(NHtBu) → BMe(NHtBu)⁺ + CH3 + 2 e⁻", "eV": {"ωB97M-V": 9.78, "PBE0-D3(BJ)": 9.77, "r²SCAN-D4": 9.58, "B2GP-PLYP-D3(BJ)": 9.71, "CCSD(T)": 9.89}, "agreement": "They agree on its sign, and span 0.31 eV (3% of ωB97M-V's).", "of_which_eV": {"zero-point": -0.27, "spin–orbit": 0.0}, "dissociation_energy_of_BMe2(NHtBu)⁺_into_these_in_ωB97M-V_eV": 1.19}, {"dissociative ionisation": "e⁻ + BMe2(NHtBu) → BMe(NHtBu) + CH3⁺ + 2 e⁻", "eV": {"ωB97M-V": 14.12, "PBE0-D3(BJ)": 14.14, "r²SCAN-D4": 14.07, "B2GP-PLYP-D3(BJ)": 13.98, "CCSD(T)": 14.1}, "agreement": "They agree on its sign, and span 0.16 eV (1% of ωB97M-V's).", "of_which_eV": {"zero-point": -0.22, "spin–orbit": 0.0}, "dissociation_energy_of_BMe2(NHtBu)⁺_into_these_in_ωB97M-V_eV": 5.53}, {"dissociative attachment": "e⁻ + BMe2(NHtBu) → BMe(NHtBu)⁻ + CH3", "eV": {"ωB97M-V": 4.3, "PBE0-D3(BJ)": 4.23, "r²SCAN-D4": 4.01, "B2GP-PLYP-D3(BJ)": 4.23, "CCSD(T)": 4.13}, "agreement": "They agree on its sign, and span 0.29 eV (7% of ωB97M-V's).", "of_which_eV": {"zero-point": -0.35, "spin–orbit": 0.0}}, {"dissociative attachment": "e⁻ + BMe2(NHtBu) → BMe(NHtBu) + CH3⁻", "eV": {"ωB97M-V": 4.33, "PBE0-D3(BJ)": 4.22, "r²SCAN-D4": 4.04, "B2GP-PLYP-D3(BJ)": 4.25, "CCSD(T)": 4.23}, "agreement": "They agree on its sign, and span 0.29 eV (7% of ωB97M-V's).", "of_which_eV": {"zero-point": -0.3, "spin–orbit": 0.0}}, {"ion pair": "e⁻ + BMe2(NHtBu) → BMe(NHtBu)⁺ + CH3⁻ + e⁻", "eV": {"ωB97M-V": 9.73, "PBE0-D3(BJ)": 9.84, "r²SCAN-D4": 9.71, "B2GP-PLYP-D3(BJ)": 9.76, "CCSD(T)": 9.83}, "agreement": "They agree on its sign, and span 0.13 eV (1% of ωB97M-V's).", "of_which_eV": {"zero-point": -0.3, "spin–orbit": 0.0}}]}, {"parts": [{"species": "BMe2", "name": "dimethylboron", "spins": {"BMe2": "doublet", "BMe2⁺": "singlet", "BMe2⁻": "singlet"}, "in_ωB97M-V_eV": {"adiabatic ionisation energy": 5.87, "adiabatic electron affinity": 0.06}}, {"species": "NHtBu", "name": "tert-butylaminyl radical", "spins": {"NHtBu": "doublet", "NHtBu⁺": "singlet", "NHtBu⁻": "singlet"}, "in_ωB97M-V_eV": {"adiabatic ionisation energy, to NHtBu⁺ (rearranged)": 4.91, "adiabatic electron affinity": 0.74}, "notes": ["NHtBu⁺ has 1 stretched or broken C–C bond (2.46 Å) and 1 new C–N contact at a bonding distance (1.47 Å).", "In the search's def2-SVP, the lowest form with the neutral's bonds is a triplet 4.4 eV higher, which may not be a minimum."]}], "thresholds": [{"bond dissociation energy at 0 K": "BMe2(NHtBu) → BMe2 + NHtBu", "eV": {"ωB97M-V": 5.56, "PBE0-D3(BJ)": 5.33, "r²SCAN-D4": 5.13, "B2GP-PLYP-D3(BJ)": 5.47, "CCSD(T)": 5.54}, "agreement": "They agree on its sign, and span 0.43 eV (8% of ωB97M-V's).", "of_which_eV": {"zero-point": -0.27, "spin–orbit": 0.0}}, {"dissociative ionisation": "e⁻ + BMe2(NHtBu) → BMe2⁺ + NHtBu + 2 e⁻", "eV": {"ωB97M-V": 11.43, "PBE0-D3(BJ)": 11.41, "r²SCAN-D4": 11.24, "B2GP-PLYP-D3(BJ)": 11.46, "CCSD(T)": 11.61}, "agreement": "They agree on its sign, and span 0.37 eV (3% of ωB97M-V's).", "of_which_eV": {"zero-point": -0.27, "spin–orbit": 0.0}, "dissociation_energy_of_BMe2(NHtBu)⁺_into_these_in_ωB97M-V_eV": 2.84}, {"dissociative ionisation": "e⁻ + BMe2(NHtBu) → BMe2 + NHtBu⁺ (rearranged) + 2 e⁻", "eV": {"ωB97M-V": 10.47, "PBE0-D3(BJ)": 10.27, "r²SCAN-D4": 10.17, "B2GP-PLYP-D3(BJ)": 10.38, "CCSD(T)": 10.58}, "agreement": "They agree on its sign, and span 0.41 eV (4% of ωB97M-V's).", "of_which_eV": {"zero-point": -0.16, "spin–orbit": 0.0}, "dissociation_energy_of_BMe2(NHtBu)⁺_into_these_in_ωB97M-V_eV": 1.88}, {"dissociative attachment": "e⁻ + BMe2(NHtBu) → BMe2⁻ + NHtBu", "eV": {"ωB97M-V": 5.51, "PBE0-D3(BJ)": 5.44, "r²SCAN-D4": 5.28, "B2GP-PLYP-D3(BJ)": 5.51, "CCSD(T)": 5.38}, "agreement": "They agree on its sign, and span 0.23 eV (4% of ωB97M-V's).", "of_which_eV": {"zero-point": -0.31, "spin–orbit": 0.0}}, {"dissociative attachment": "e⁻ + BMe2(NHtBu) → BMe2 + NHtBu⁻", "eV": {"ωB97M-V": 4.83, "PBE0-D3(BJ)": 4.72, "r²SCAN-D4": 4.5, "B2GP-PLYP-D3(BJ)": 4.74, "CCSD(T)": 4.73}, "agreement": "They agree on its sign, and span 0.33 eV (7% of ωB97M-V's).", "of_which_eV": {"zero-point": -0.32, "spin–orbit": 0.0}}, {"ion pair": "e⁻ + BMe2(NHtBu) → BMe2⁻ + NHtBu⁺ (rearranged) + e⁻", "eV": {"ωB97M-V": 10.42, "PBE0-D3(BJ)": 10.39, "r²SCAN-D4": 10.32, "B2GP-PLYP-D3(BJ)": 10.43, "CCSD(T)": 10.41}, "agreement": "They agree on its sign, and span 0.11 eV (1% of ωB97M-V's).", "of_which_eV": {"zero-point": -0.2, "spin–orbit": 0.0}}]}], "notes": ["In ωB97M-V the lowest dissociative ionisation here is e⁻ + BMe2(NHtBu) → BMe(NHtBu)⁺ + CH3 + 2 e⁻, at 9.78 eV. It's the lowest in the other methods too.", "In ωB97M-V the lowest dissociative attachment here is e⁻ + BMe2(NHtBu) → BMe(NHtBu)⁻ + CH3, at 4.30 eV. It's the lowest in the other methods too."]}, "structures": [{"species": "BMe2(NHtBu)", "spin": "singlet", "in_ωB97X-D3(BJ)": {"parts": [{"part": "B", "count": 1, "Hirshfeld_charge_e": 0.17}, {"part": "Me", "count": 2, "distances_Å": {"B–C": 1.588}, "Hirshfeld_charge_e": -0.08}, {"part": "NHtBu", "count": 1, "distances_Å": {"B–N": 1.405}, "Hirshfeld_charge_e": 0.01}], "angles_degrees": {"C–B–C": [118], "C–B–N": [117, 125]}, "zero_point_energy_eV": 5.955, "atoms_Å": "B 0.000 0.000 0.000; C -0.029 0.783 1.381; H 0.987 0.764 1.818; H -0.263 1.848 1.217; H -0.716 0.401 2.147; C 0.605 0.749 -1.265; H -0.022 1.620 -1.526; H 1.605 1.157 -1.039; H 0.694 0.121 -2.167; C -2.443 -1.810 1.196; C -1.060 -2.296 0.736; C -0.142 -2.543 1.942; C -1.225 -3.609 -0.039; N -0.451 -1.318 -0.185; H -2.370 -0.860 1.743; H -2.916 -2.552 1.860; H -3.099 -1.652 0.327; H 0.003 -1.628 2.532; H 0.846 -2.890 1.602; H -0.573 -3.311 2.604; H -1.874 -3.466 -0.918; H -0.247 -3.983 -0.385; H -1.681 -4.384 0.596; H -0.352 -1.682 -1.120"}}, {"species": "BMe2(NHtBu)⁺", "spin": "doublet", "⟨S²⟩_in_ωB97M-V": 0.75, "starts_relaxed": {"by the learned potential": 26, "by DFT": 3}, "in_ωB97X-D3(BJ)": {"parts": [{"part": "B", "count": 1, "Hirshfeld_charge_e": 0.27, "Hirshfeld_spin": 0.04}, {"part": "Me", "count": 2, "distances_Å": {"B–C": 1.56}, "Hirshfeld_charge_e": 0.05, "Hirshfeld_spin": 0.06}, {"part": "NHtBu", "count": 1, "distances_Å": {"B–N": 1.497}, "Hirshfeld_charge_e": 0.62, "Hirshfeld_spin": 0.85}], "angles_degrees": {"C–B–C": [126], "C–B–N": [117, 118]}, "zero_point_energy_eV": 5.859, "atoms_Å": "B 0.000 0.000 0.000; C -0.118 1.071 1.129; H 0.782 0.999 1.764; H -0.064 2.070 0.661; H -1.014 1.018 1.762; C 1.126 -0.064 -1.077; H 0.747 0.506 -1.948; H 2.043 0.441 -0.741; H 1.362 -1.074 -1.444; C -2.487 -2.331 1.356; C -1.148 -2.291 0.595; C 0.050 -2.387 1.540; C -1.110 -3.389 -0.490; N -1.097 -1.012 -0.115; H -2.543 -1.529 2.106; H -2.561 -3.298 1.875; H -3.344 -2.245 0.670; H 0.009 -1.612 2.321; H 1.003 -2.304 0.994; H 0.042 -3.364 2.041; H -1.955 -3.296 -1.189; H -0.168 -3.358 -1.057; H -1.184 -4.366 0.009; H -1.888 -0.837 -0.739"}}], "run_times": ["ωB97X-D3(BJ) relaxations of a neutral species, with its vibrations, and its single points in four functionals and with spin–orbit coupling, and its ions at that structure, its Hartree–Fock orbitals and its dipole in small fields, in PySCF, 2 runs (20 to 24 atoms): 978 to 982 s each on 8 vCPUs (AMD EPYC).", "CCSD(T) in a quadruple-zeta basis, in PySCF, 3 runs (24 atoms): 669 to 7,064 s each on 32 vCPUs (AMD EPYC, Intel Xeon).", "search over the ions' shapes, conformers and spins, with the learned potential OrbMol-v2, 5 runs (4 to 24 atoms): 24 to 146 s each on 4 vCPUs (AMD EPYC, Intel Xeon).", "ωB97X-D3(BJ) relaxations of a cation, with its vibrations, and its single points in four functionals and with spin–orbit coupling, in PySCF, 2 runs (20 to 24 atoms): 366 to 1,314 s each on 8 vCPUs (AMD EPYC).", "ωB97X-D3(BJ) relaxations of an anion, in PySCF (24 atoms): 189 s on 8 vCPUs (AMD EPYC).", "search over shapes, conformers and spins, with the learned potential OrbMol-v2 (20 atoms): 56 s on 4 vCPUs (AMD EPYC).", "CCSD(T) in a quadruple-zeta basis, in PySCF, 5 runs (20 atoms): 354 to 4,502 s each on 16 vCPUs (AMD EPYC, Intel Xeon).", "ωB97X-D3(BJ) relaxations of an anion, with its vibrations, and its single points in four functionals and with spin–orbit coupling, in PySCF (20 atoms): 876 s on 8 vCPUs (AMD EPYC).", "ωB97X-D3(BJ) relaxations of a neutral species, with its vibrations, and its single points in four functionals and with spin–orbit coupling, and its ions at that structure, its Hartree–Fock orbitals and its dipole in small fields, in PySCF, 3 runs (4 to 15 atoms): 35 to 925 s each on 4 vCPUs (AMD EPYC).", "CCSD(T) in a quadruple-zeta basis, in PySCF, 6 runs (4 to 9 atoms): 9 to 128 s each on 4 vCPUs (AMD EPYC, Intel Xeon).", "ωB97X-D3(BJ) relaxations of a cation, with its vibrations, and its single points in four functionals and with spin–orbit coupling, in PySCF, 3 runs (4 to 15 atoms): 17 to 662 s each on 4 vCPUs (AMD EPYC).", "ωB97X-D3(BJ) relaxations of an anion, with its vibrations, and its single points in four functionals and with spin–orbit coupling, in PySCF, 3 runs (4 to 15 atoms): 29 to 408 s each on 4 vCPUs (AMD EPYC).", "CCSD(T) in a quadruple-zeta basis, in PySCF, 6 runs (15 atoms): 171 to 1,075 s each on 8 vCPUs (AMD EPYC)."]}